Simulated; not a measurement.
{"material": "AlN with Ca on 8.33% of the cation sites and Hf on 8.33% of the cation sites, as a (0001) film at -1% biaxial strain", "wanted": "its permittivity, stiffness and piezoelectric constants", "series": ["AlN with 4 X on cation sites and 4 Hf on cation sites, in a cell of 48 formula units, as a film at -1% strain: the element X changes", "AlN with 4 Ca on cation sites and 4 X on cation sites, in a cell of 48 formula units, as a film at -1% strain: the element X changes", "AlN with 4 Ca on cation sites and 4 Hf on cation sites, in a cell of 48 formula units, as a film: the strain changes", "AlN with n Ca on cation sites and n Hf on cation sites, in a cell of 48 formula units, as a film at -1% strain: the number n changes"], "method": "Plane-wave PAW DFT in our DFT code, at 0 K, in a neutral periodic cell of 48 formula units, Al40Ca4Hf4N48, with a smooth cutoff centred at 570 eV (510 in HSE06). Structures were searched with the learned potential PET-MAD, and relaxed on the forces of r²SCAN+rVV10. The cations are in one fixed quasi-random arrangement. The film is a bulk cell with no surfaces, whose plane is held at this strain from the same composition's stress-free wurtzite phase (positive is tensile). Its height is free. Values in r²SCAN, PBEsol and LDA are each relaxed again in that functional, on its own lattice. Gaps are between the last filled and the first empty level on four k-points that include Γ, after a search for lower electronic states, and HSE06's are on the r²SCAN+rVV10 structures. Optical permittivities and Born charges are by perturbation theory, on k-points that our DFT code refines. The ions' harmonic response, the stiffness and the Berry phases are by finite differences on the k-point (¼, ¼, ¼).", "definitions": "Permittivities are relative and at fixed strain, stiffnesses are at fixed field, and piezoelectric constants are the proper ones. All are those of one domain, with no part from moving walls, hopping defects or a change of phase. Axis 3 is c, from a cation to the anion that it bonds along c, and the tensors are averaged about it. d33f = e33/C33 and e31f = e31 − e33·C13/C33 are a clamped film's, kt² = e33²/(e33² + ε₀·ε33·C33), and the sound speed is the longitudinal one at open circuit. Stiffnesses are the slopes of the stress in the strained state, and C13 is that of σ3. The effective polar frequency is that at which one vibration with all the Born charges' strength would give the ions' part of the permittivity. The shifts are means along axis 3, for a field or a strain along it, and linearity is tested only there. Coordinations are Hoppe's effective ones.", "known_errors": ["Mean errors of r²SCAN+rVV10 against measurements at room temperature, with marks that were set beforehand: undoped wurtzites' stiffness, 5% on 15 values (mark 10%); undoped wurtzites' piezoelectric constants, 17% on 6 values (mark 20%); undoped wurtzites' static permittivity, 8% on 5 values (mark 15%); AlScN's stiffness, 5% on 14 values (mark 10%) and 8% on 6 changes with doping (mark 50%); AlScN's piezoelectric constants e, 10% on 11 values (mark 20%) and 22% on 2 changes with doping (mark 50%); AlScN's piezoelectric constants d, 13% on 7 values (mark 30%); d33 in wurtzite alloys other than AlScN, 57% on 4 values (mark 30%), which misses; their gain in d33, 37% on 6 changes with doping (mark 50%); AlN alloys' coupling, 36% on 7 values (mark 30%) and 65% on 2 changes with doping (mark 50%), which misses; AlN alloys' sound speed, 6% on 5 values (mark 7%) and 20% on 3 changes with doping (mark 50%); AlN alloys' static permittivity, 19% on 8 values (mark 20%); wurtzites' optical permittivity, 12% on 11 values (mark 10%) and 37% on 5 changes with doping (mark 50%), which misses.", "For AlN and its alloys alone, the sizes were off by these amounts: static permittivity −35 to +15% (9 values); constants e −13 to +24% (14 values); constants d −22 to +28% (9 values); coupling −4 to +94% (7 values); stiffness −16 to +14% (19 values); optical permittivity −6 to −3% (3 values).", "Most alloys' measured values are films' or resonators', and laboratories differ by up to about half, so that error may not all be the method's. Strained films, GaN's piezoelectric constants and hosts other than AlN, GaN and ZnO weren't checked against measurements.", "Against denser k-meshes, in three alloys, the semilocal permittivities, stiffnesses and e33 moved by 0.2% at most, and the shears' e by under 2%.", "In 8 polar cells VASP, along our DFT code's patterns of shifts, differed on average by 12.6% in the ions' part of ε33, 1.2% in e33 and 0.3% in C33.", "In 12 nitride alloys, the standard deviation between two or three quasi-random arrangements was 0 to 8% in e33, 1 to 12% in d33f and 0 to 5% in ε33."], "phases": {"wurtzite": {"static_permittivity_33": {"r²SCAN+rVV10": 10.67, "r²SCAN": 10.72, "PBEsol": 11.42, "LDA": 11.15}, "static_permittivity_11": {"r²SCAN+rVV10": 8.59, "r²SCAN": 8.61, "PBEsol": 9.15, "LDA": 8.97}, "optical_permittivity_33": {"r²SCAN+rVV10": 4.82, "r²SCAN": 4.8, "PBEsol": 5.28, "LDA": 5.2}, "optical_permittivity_11": {"r²SCAN+rVV10": 4.59, "r²SCAN": 4.57, "PBEsol": 5.0, "LDA": 4.93}, "e33_C_per_m2": {"r²SCAN+rVV10": 1.49, "r²SCAN": 1.44, "PBEsol": 1.57, "LDA": 1.65}, "e31_C_per_m2": {"r²SCAN+rVV10": -0.69, "r²SCAN": -0.66, "PBEsol": -0.71, "LDA": -0.74}, "e15_C_per_m2": {"r²SCAN+rVV10": -0.42, "r²SCAN": -0.41, "PBEsol": -0.44, "LDA": -0.46}, "d33f_pm_per_V": {"r²SCAN+rVV10": 4.75, "r²SCAN": 4.59, "PBEsol": 5.44, "LDA": 5.47}, "e31f_C_per_m2": {"r²SCAN+rVV10": -1.26, "r²SCAN": -1.21, "PBEsol": -1.36, "LDA": -1.43}, "thickness_coupling_kt2_percent": {"r²SCAN+rVV10": 7.0, "r²SCAN": 6.5, "PBEsol": 7.8, "LDA": 8.4}, "C33_GPa": {"r²SCAN+rVV10": 314, "r²SCAN": 314, "PBEsol": 289, "LDA": 302}, "C11_GPa": {"r²SCAN+rVV10": 343, "r²SCAN": 343, "PBEsol": 321, "LDA": 335}, "C12_GPa": {"r²SCAN+rVV10": 150, "r²SCAN": 147, "PBEsol": 145, "LDA": 153}, "C13_GPa": {"r²SCAN+rVV10": 120, "r²SCAN": 118, "PBEsol": 118, "LDA": 126}, "C44_GPa": {"r²SCAN+rVV10": 96, "r²SCAN": 96, "PBEsol": 88, "LDA": 91}, "sound_speed_along_c_km_per_s": {"r²SCAN+rVV10": 9.07, "r²SCAN": 9.06, "PBEsol": 8.77, "LDA": 8.87}, "gap_eV": {"r²SCAN+rVV10": 2.87, "r²SCAN": 2.89, "PBEsol": 2.46, "LDA": 2.44, "HSE06": 3.68}, "lattice_constants_A": {"r²SCAN+rVV10": [3.171, 5.084], "r²SCAN": [3.175, 5.092], "PBEsol": [3.178, 5.087], "LDA": [3.153, 5.044]}, "what_explains_them_in_r²SCAN+rVV10": {"c_over_a": 1.603, "mean_u": 0.383, "least_and_most_buckling_of_a_column_A": [0.27, 0.7], "volume_per_cation_site_A3": 22.13, "density_g_per_cm3": 4.104, "by_element": {"Al": {"coordination": 3.9, "bond_A": 1.893, "bader_charge_e": 2.49, "born_charge_11_33_e": [2.57, 2.71], "shift_against_N_pm_per_MV_per_cm": 0.24, "shift_against_N_pm_per_percent_of_strain": 0.78}, "Ca": {"coordination": 4.0, "bond_A": 2.239, "bader_charge_e": 1.43, "born_charge_11_33_e": [2.18, 2.32], "shift_against_N_pm_per_MV_per_cm": 0.29, "shift_against_N_pm_per_percent_of_strain": 2.46}, "Hf": {"coordination": 4.1, "bond_A": 2.044, "bader_charge_e": 2.33, "born_charge_11_33_e": [3.57, 4.02], "shift_against_N_pm_per_MV_per_cm": 0.34, "shift_against_N_pm_per_percent_of_strain": 1.74}, "N": {"coordination": 3.7, "bond_A": 1.908, "bader_charge_e": -2.39, "born_charge_11_33_e": [-2.62, -2.78]}}, "mean_stress_in_the_plane_GPa": -3.9, "effective_polar_frequency_11_33_per_cm": [630, 554], "ions'_part_of_the_permittivity_33": {"linear": 5.85, "between fields of ±1 MV/cm": 5.85}, "with_the_ions_clamped": {"e33_C_per_m2": -0.52, "C33_GPa": 436}, "ions'_part_of_e33_C_per_m2": {"linear": 2.01, "between strains of ±0.5%": 2.01}}}}, "changes": {"from": "AlN with Ca on 8.33% of the cation sites and Hf on 8.33% of the cation sites, as a (0001) film at 0% biaxial strain", "the wurtzite phase's static permittivity along c": {"r²SCAN+rVV10": -0.27, "r²SCAN": -0.26, "PBEsol": -0.32, "LDA": -0.31, "methods_agree_on_the_sign": "yes"}, "the wurtzite phase's e33, in C/m²": {"r²SCAN+rVV10": -0.24, "r²SCAN": -0.23, "PBEsol": -0.26, "LDA": -0.26, "methods_agree_on_the_sign": "yes"}, "the wurtzite phase's d33 with its plane clamped, in pm/V": {"r²SCAN+rVV10": -1.21, "r²SCAN": -1.18, "PBEsol": -1.45, "LDA": -1.45, "methods_agree_on_the_sign": "yes"}, "the wurtzite phase's thickness coupling kt², in %": {"r²SCAN+rVV10": -2.6, "r²SCAN": -2.5, "PBEsol": -3.0, "LDA": -3.1, "methods_agree_on_the_sign": "yes"}, "the wurtzite phase's C33, in GPa": {"r²SCAN+rVV10": 24, "r²SCAN": 24, "PBEsol": 24, "LDA": 26, "methods_agree_on_the_sign": "yes"}}, "r²SCAN+rVV10_structure_of_the_wurtzite_phase": {"cell_A": [[9.513, 0.0, 0.0], [0.0, 10.984, 0.0], [0.0, 0.0, 10.168]], "fractional_positions": {"Al": "0.0006 0.9993 0.9983; 0.1639 0.2467 0.9957; 0.0006 0.1620 0.2485; 0.1605 0.4061 0.2500; 0.9970 0.9985 0.5012; 0.1594 0.2509 0.5000; 0.9970 0.1653 0.7483; 0.1617 0.4088 0.7489; 0.0071 0.5026 0.9935; 0.1574 0.7556 0.0038; 0.0011 0.6720 0.2554; 0.1595 0.9254 0.2505; 0.9948 0.5016 0.5092; 0.1561 0.7572 0.5023; 0.9983 0.6685 0.7489; 0.1588 0.9185 0.7541; 0.3299 0.9974 0.9954; 0.5004 0.2533 0.0040; 0.3307 0.1727 0.2442; 0.5048 0.4033 0.2481; 0.5036 0.2460 0.4949; 0.3314 0.1575 0.7526; 0.3284 0.4910 0.0159; 0.4993 0.7510 0.9997; 0.5047 0.9289 0.2566; 0.5077 0.7554 0.5069; 0.4979 0.9154 0.7513; 0.8320 0.2524 0.9901; 0.6685 0.1598 0.2556; 0.6720 0.9967 0.5039; 0.8343 0.2461 0.5042; 0.6652 0.1650 0.7422; 0.8377 0.4182 0.7530; 0.6653 0.5011 0.9964; 0.8424 0.7508 0.9932; 0.8379 0.9234 0.2564; 0.6762 0.5005 0.5105; 0.8378 0.7526 0.5081; 0.6749 0.6716 0.7497; 0.8404 0.9151 0.7486", "Ca": "0.3327 0.0106 0.4974; 0.5036 0.4017 0.7534; 0.3297 0.6675 0.7623; 0.6673 0.0046 0.9884", "Hf": "0.3272 0.6722 0.2301; 0.3300 0.4913 0.4817; 0.8406 0.4131 0.2464; 0.6717 0.6749 0.2503", "N": "0.9974 0.0036 0.1867; 0.1592 0.2480 0.1829; 0.9974 0.1647 0.4377; 0.1388 0.4117 0.4330; 0.9983 0.0047 0.6880; 0.1631 0.2442 0.6903; 0.9970 0.1664 0.9372; 0.1682 0.4138 0.9406; 0.0141 0.5091 0.1839; 0.1492 0.7627 0.1903; 0.9958 0.6623 0.4411; 0.1422 0.9099 0.4296; 0.0015 0.4993 0.6958; 0.1424 0.7626 0.6837; 0.0046 0.6640 0.9380; 0.1633 0.9168 0.9456; 0.3321 0.0034 0.1954; 0.5065 0.2419 0.1910; 0.3288 0.2069 0.4227; 0.5249 0.4129 0.4380; 0.3266 0.9935 0.7160; 0.4942 0.2150 0.6718; 0.3341 0.1688 0.9444; 0.4955 0.4217 0.9748; 0.3316 0.4824 0.2128; 0.5039 0.7679 0.1869; 0.3330 0.6790 0.4408; 0.5229 0.9076 0.4363; 0.3107 0.4843 0.6709; 0.5228 0.7573 0.6863; 0.3271 0.6607 0.9976; 0.4761 0.9013 0.9341; 0.6725 0.9997 0.2094; 0.8331 0.2391 0.1833; 0.6722 0.1647 0.4421; 0.8352 0.4144 0.4470; 0.6724 0.9975 0.6977; 0.8342 0.2529 0.6898; 0.6627 0.2003 0.9225; 0.8379 0.4219 0.9477; 0.6617 0.4982 0.1879; 0.8468 0.7580 0.1861; 0.6729 0.6643 0.4485; 0.8356 0.9141 0.4448; 0.6904 0.5113 0.6913; 0.8372 0.7508 0.6922; 0.6685 0.6681 0.9472; 0.8591 0.9047 0.9301"}}, "run_times": ["one phase's search with PET-MAD, and its r²SCAN+rVV10 relaxations in our DFT code, 2 runs (96 atoms): 186 to 216 s each on 8 vCPUs (AMD EPYC).", "one phase's r²SCAN+rVV10 relaxations in our DFT code as a clamped film, with starts and steps from PET-MAD (96 atoms): 192 s on 8 vCPUs (Intel Xeon).", "r²SCAN+rVV10 relaxations and responses to fields and strains, for 1 phase, in our DFT code (96 atoms): 899 s on 16 vCPUs (AMD EPYC).", "the phases relaxed again in r²SCAN, in our DFT code, with steps from PET-MAD (96 atoms): 76 s on 8 vCPUs (Intel Xeon).", "r²SCAN relaxations and responses to fields and strains, for 1 phase, in our DFT code (96 atoms): 573 s on 16 vCPUs (AMD EPYC).", "the phases relaxed again in PBEsol, in our DFT code, with steps from PET-MAD (96 atoms): 73 s on 8 vCPUs (AMD EPYC).", "PBEsol relaxations and responses to fields and strains, for 1 phase, in our DFT code (96 atoms): 301 s on 16 vCPUs (AMD EPYC).", "the phases relaxed again in LDA, in our DFT code, with steps from PET-MAD (96 atoms): 64 s on 8 vCPUs (Intel Xeon).", "LDA relaxations and responses to fields and strains, for 1 phase, in our DFT code (96 atoms): 391 s on 16 vCPUs (Intel Xeon).", "HSE06 single points in our DFT code, with a search for lower electronic states (96 atoms): 353 s on 16 vCPUs (Intel Xeon)."]}